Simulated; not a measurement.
{"formula": "CrNbN", "space_group": "P4/nmm", "property": "phonon spectrum", "method": {"name": "harmonic phonons by finite displacements in r²SCAN", "program": "The DFT code for the forces and phonopy 4.13 for the interpolation, with our own scripts for the force constants and sums", "known_error": "In our tests on crystals that r²SCAN makes magnetic metals, the highest optical frequency at Γ, without any longitudinal shift, was typically 4% from the measured one and at worst 19% (12 crystals), but it gave a stable ferromagnet (hcp Co) a large imaginary mode in two programs."}, "notes": ["The force constants are from frozen waves at 12 distinct wavevectors, on a superlattice that is at least 12 Å across.", "The electrons are smeared by 0.15 eV, which weakens any anomaly that comes from the Fermi surface.", "The sums over the modes are given whether or not the crystal survives to each temperature, and leave out anharmonicity, thermal expansion, the electrons' part and the spins' part.", "The k-points can move a metal's low modes far: in our tests a denser mesh raised one by half in one metal, and made a large imaginary one real in another.", "The spectrum is that of this magnetic state, and weak moments that the real metal lacks could hide an instability.", "An instability that the Fermi surface causes between the calculated wavevectors could be missed, as could a weak one to a uniform strain.", "The Debye temperature is that of a Debye spectrum with the same mean frequency, and can lie far from the usual one, which rests on the sound waves.", "The dispersion's lines are in the reciprocal axes of the conventional cell, and run from Γ up to the wave that doubles the primitive cell. A point with * is interpolated, which is least sure for the lowest branches, and can make a real mode imaginary.", "The remaining notes are on the crystal's structure and ground state.", "r²SCAN can give a metal moments that are too large, or that the real one lacks, and can choose the wrong order.", "r²SCAN puts the magnetic metals Cr, Fe and Co too low in energy beside many of their compounds, so this crystal's energy above the hull may be too high."], "structure": {"origin_choice": 2, "cell": {"a": 3.027, "c": 7.405}, "sites": [["Cr", "2c", 0.25, 0.25, 0.0895], ["Nb", "2c", 0.25, 0.25, 0.6745], ["N", "2c", 0.25, 0.25, 0.3636]], "relaxed_in": "r²SCAN", "starting_structure": "a measured one from the Crystallography Open Database"}, "values": {"has_imaginary_modes": false, "highest_frequency_cm-1": 630, "optical_frequencies_at_gamma_cm-1": [137, 137, 172, 172, 205, 263, 263, 283, 344, 514, 514, 532, 553, 553, 569], "frequencies_at_zone_boundary_cm-1": {"Z": [80, 80, 97, 97, 145, 153, 173, 173, 268, 268, 300, 314, 516, 516, 550, 550, 560, 560], "X": [168, 168, 178, 178, 210, 210, 233, 233, 251, 251, 284, 284, 535, 535, 590, 590, 615, 615], "R": [168, 168, 178, 178, 211, 211, 235, 235, 242, 242, 293, 293, 533, 533, 590, 590, 615, 615], "M": [172, 172, 205, 205, 227, 227, 246, 246, 263, 263, 280, 280, 559, 559, 560, 560, 587, 587], "A": [176, 176, 202, 202, 232, 232, 247, 247, 261, 261, 279, 279, 559, 559, 560, 560, 586, 586]}, "dispersion_cm-1": {"(ζ, 0, 0)": {"ζ = 0": [0, 0, 0, 137, 137, 172, 172, 205, 263, 263, 283, 344, 514, 514, 532, 553, 553, 569], "ζ = 1/8*": [53, 75, 116, 146, 172, 175, 175, 218, 257, 263, 284, 339, 522, 530, 541, 564, 564, 579], "ζ = 1/4": [105, 134, 161, 174, 176, 190, 220, 245, 249, 257, 288, 321, 518, 555, 560, 583, 586, 612], "ζ = 3/8*": [149, 171, 174, 174, 184, 221, 230, 233, 246, 264, 288, 293, 524, 546, 581, 592, 608, 621], "ζ = 1/2": [168, 168, 178, 178, 210, 210, 233, 233, 251, 251, 284, 284, 535, 535, 590, 590, 615, 615]}, "(ζ, ζ, 0)": {"ζ = 0": [0, 0, 0, 137, 137, 172, 172, 205, 263, 263, 283, 344, 514, 514, 532, 553, 553, 569], "ζ = 1/8*": [73, 111, 149, 169, 171, 187, 187, 224, 256, 261, 283, 331, 520, 523, 556, 561, 575, 602], "ζ = 1/4": [133, 156, 181, 195, 210, 226, 231, 239, 249, 264, 282, 298, 519, 534, 550, 553, 626, 629], "ζ = 3/8*": [156, 183, 184, 215, 216, 224, 235, 250, 251, 264, 283, 289, 539, 547, 551, 569, 595, 615], "ζ = 1/2": [172, 172, 205, 205, 227, 227, 246, 246, 263, 263, 280, 280, 559, 559, 560, 560, 587, 587]}, "(0, 0, ζ)": {"ζ = 0": [0, 0, 0, 137, 137, 172, 172, 205, 263, 263, 283, 344, 514, 514, 532, 553, 553, 569], "ζ = 1/8*": [23, 23, 43, 133, 133, 172, 172, 201, 263, 263, 284, 341, 515, 515, 535, 552, 552, 569], "ζ = 1/4*": [45, 45, 83, 123, 123, 173, 173, 191, 265, 265, 288, 332, 515, 515, 542, 551, 551, 568], "ζ = 3/8*": [66, 66, 108, 108, 119, 173, 173, 173, 267, 267, 295, 321, 516, 516, 550, 550, 552, 565], "ζ = 1/2": [80, 80, 97, 97, 145, 153, 173, 173, 268, 268, 300, 314, 516, 516, 550, 550, 560, 560]}}, "density_of_states": {"bin_width_cm-1": 40, "percent_of_modes": [0, 0, 1, 6, 18, 16, 14, 10, 1, 0, 0, 0, 0, 16, 9, 8]}, "mean_frequency_cm-1": 335, "mean_frequency_by_element_cm-1": {"Cr": 255, "Nb": 206, "N": 545}, "debye_temperature_of_the_mean_frequency_K": 643, "widest_gap_cm-1": 170, "branch_groups": [{"branches": 10, "range_cm-1": [0, 268], "kinetic_energy_percent": {"Nb": 56, "Cr": 42}}, {"branches": 2, "range_cm-1": [279, 344], "kinetic_energy_percent": {"Cr": 79, "Nb": 12}}, {"branches": 6, "range_cm-1": [514, 630], "kinetic_energy_percent": {"N": 92}}], "zero_point_energy_meV_per_atom": 62.4, "vibrational_free_energy_meV_per_atom": {"50 K": 62, "100 K": 61, "200 K": 53, "298 K": 37, "600 K": -49, "1000 K": -220}, "vibrational_entropy_J_per_K_mol_atoms": {"50 K": 0.5, "100 K": 3.7, "200 K": 12.1, "298 K": 19.2, "600 K": 34.5, "1000 K": 46.7}, "isochoric_heat_capacity_J_per_K_mol_atoms": {"50 K": 1.9, "100 K": 8.1, "200 K": 15.9, "298 K": 19.7, "600 K": 23.4, "1000 K": 24.3}, "isochoric_specific_heat_at_298_K_J_per_g_K": 0.372, "mean_on_site_force_constant_N_per_m": {"Cr": 217, "Nb": 265, "N": 253}, "rms_displacement_along_one_axis_at_298_K_Å": {"Cr": 0.055, "Nb": 0.051, "N": 0.059}, "rms_displacement_along_one_axis_at_0_K_Å": {"Cr": 0.037, "Nb": 0.031, "N": 0.049}, "rms_displacement_by_axis_at_298_K_Å": {"Cr": {"c": 0.05, "perpendicular to c": 0.058}, "Nb": {"c": 0.054, "perpendicular to c": 0.049}, "N": {"c": 0.063, "perpendicular to c": 0.057}}}, "ground_state": {"method": "r²SCAN", "program": "dft", "energy_above_hull_meV_per_atom": 70, "magnetic_order": "antiferromagnetic"}, "notes_on_the_results": {"notes": ["The zone's boundary is listed only where a wave doubles the cell. The softest mode there has 83% of its kinetic energy on Nb and 12% on N, and moves the atoms mostly perpendicular to c.", "The forces are those of its calculated antiferromagnetic order at 0 K."]}, "run_times": {"this_property": ["r²SCAN single point, 38 runs (spin-polarised): from 15 s (12 atoms, 768 k-points) to 8.8 min (48 atoms, 192 k-points) on 16 vCPUs (AMD EPYC), summing to 2.0 h.", "phonopy, phonon spectrum and thermal properties from given force constants (6 atoms): 2 s on 4 vCPUs (AMD EPYC).", "phonopy, phonon density of states from given force constants (6 atoms): 2 s on 4 vCPUs (AMD EPYC).", "phonopy, phonon dispersion from given force constants (6 atoms): 2 s on 4 vCPUs (AMD EPYC).", "Together these used 31 vCPU-hours."]}}